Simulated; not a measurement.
{"material": "amorphous SiO₂/largely crystalline HfO₂ with an oxide layer of 50% V and 50% Zr", "family": "dipole layers between amorphous silica and largely crystalline hafnia", "design": {"dopant": "V", "codopant": "Zr", "share": 50}, "added_cations_1e14_per_cm2": {"V": 3.63, "Zr": 3.63}, "method": "Learned potentials made this structure. NEP89 quenched the two films, and PET-MAD relaxed them, and then, with every mass set to 25 u, melted the middle of the stack at 5000 K, held it at 3200 K for 4.5 ps, cooled it to 1400 K in 9 ps and then to 100 K, and relaxed it. r²SCAN at 500 eV (PAW, Γ point, dipole correction) then relaxed it for up to 12 steps, towards 0.12 eV/Å. Atoms tagged 0 stayed where the potentials put them, and those tagged 2 moved as one body. The undoped stacks' and crystalline oxides' values were calculated beforehand in the DFT code, with the same PAW files. A threshold shift is the vacuum step of a blank, which is the same stack with a layer of HfO₂, less this stack's.", "check_against_measurements": "This method missed its check: for six elements, differences between mean shifts were 0.32 V off, where 0.25 was allowed and predicting no change gives 0.44. That supports a large change's direction, and not its size. The other quantities are unchecked. No measured shift was compared for V. No measured shift was compared for Zr.", "limits": "There is no silicon channel, gate metal or fixed charge, and the layer was put at the interface by hand. The potentials have no explicit long-range electrostatics. PET-MAD's energies favour large dipoles more than r²SCAN's do, so it probably exaggerates differences between layers. The slab's free faces can set its gap. The melt's height is fixed by an assumed volume for each oxide, which the added thickness mostly repeats.", "note": "This is one small glass. Its step scatters from glass to glass by 0.6 to 1.2 V, depending on the layer, so only the mean of many is a prediction. A state's shares are as the DFT code divides it among the atoms, and another division would give other shares.", "zero_of_the_shifts": "The blank only adds HfO₂ to HfO₂, which should shift nothing, yet its vacuum step lies 0.26 ± 0.05 V from that of the stack with no layer, for an unknown cause. So the zero of these shifts is unsure by about that much, and those from the blank were mostly more negative than the measured ones. This layer's mean shift is negative from the blank and positive from the stack with no layer, so the calculation doesn't show which way it moves a threshold.", "threshold_shift_of_all_cells_V": {"mean": -0.211, "standard_error": 0.069, "cells": 127, "mean_from_the_stack_with_no_layer": 0.052}, "r2SCAN": {"vacuum_step_hafnia_less_silica_eV": 0.183, "slab_gap_eV": 1.121, "highest_filled_state_shares": {"O": 0.95, "Si": 0.0, "Hf": 0.05, "Zr": 0.0, "V": 0.0}, "lowest_empty_state_shares": {"O": 0.27, "Si": 0.0, "Hf": 0.01, "Zr": 0.01, "V": 0.71}, "threshold_shift_V": -1.449, "largest_force_left_eV_per_angstrom": 1.664, "dopants": {"V": {"effective_coordination_number": 3.97, "oxygen_bond_angstrom": 1.717, "share_of_its_oxygens_on_Si": 0.27, "share_of_its_oxygens_on_Hf": 0.4}, "Zr": {"effective_coordination_number": 5.83, "oxygen_bond_angstrom": 2.112, "share_of_its_oxygens_on_Si": 0.14, "share_of_its_oxygens_on_Hf": 0.57}}, "Si_O_Si_bridges": 43, "oxygens_on_one_Si": 9, "O_O_bonds": 0}, "structure_from_the_learned_potentials": {"cell_angstrom": [10.5, 10.5, 30.0], "elements": "O O Si O O O O O O Si Si O Si Si Si O O O Si O O O Si O O O Si Si O O Si O O O Si O Si O O Si O O O O O Si O Si O Si Si O O Si Si Si O O O O O Si O O O O Si Si O O O O Hf O O Hf Hf O O Hf O O O Hf O O O O O O O O O Hf O O O Hf Hf O O Hf O Hf O O Hf O Hf O Hf O O O Hf O Hf Hf O O O O O Hf Hf O Hf Hf Hf Hf O O O O O O Hf O O O O Hf O O O O Zr O V O V Zr V O O O O O O O O O O V Zr Zr O O O O", "tags": "01111011100000101111101111100001011011100010001001100011011011101101010121122121111122211211222211222111122221212111122222112112111111221122222211111111111111111111111111", "positions_angstrom": [[4.499, 5.243, 8.197], [1.957, 2.88, 9.969], [4.068, 5.007, 14.53], [1.691, 0.902, 16.291], [2.739, 8.061, 11.953], [5.368, 9.921, 8.027], [4.707, 4.402, 10.81], [10.043, 0.123, 9.863], [9.74, 5.982, 10.969], [0.792, 3.009, 8.847], [7.914, 2.068, 6.573], [8.447, 5.785, 8.706], [2.76, 0.124, 5.833], [0.438, 2.083, 6.062], [8.614, 6.717, 10.037], [2.792, 8.955, 5.419], [0.918, 6.558, 13.043], [9.199, 8.172, 9.62], [10.453, 5.46, 12.324], [8.364, 8.043, 13.018], [10.441, 9.073, 11.894], [0.823, 3.657, 5.678], [2.697, 8.081, 10.357], [6.034, 1.069, 9.997], [7.25, 7.116, 10.875], [8.257, 1.494, 11.354], [1.621, 2.806, 11.578], [3.788, 9.513, 8.22], [1.086, 4.467, 8.129], [6.609, 2.054, 5.568], [2.963, 7.455, 6.25], [1.234, 8.426, 9.76], [4.731, 3.863, 5.943], [5.78, 1.76, 12.365], [4.154, 5.336, 9.746], [4.02, 1.155, 5.414], [2.485, 7.028, 13.163], [10.228, 2.172, 15.001], [6.857, 9.76, 11.681], [8.201, 5.135, 7.249], [9.337, 1.757, 5.82], [6.716, 5.608, 6.68], [0.455, 1.673, 11.778], [8.079, 3.522, 7.277], [2.84, 0.066, 7.452], [6.01, 0.874, 8.442], [3.156, 6.562, 9.955], [5.057, 2.26, 6.1], [9.622, 5.495, 6.479], [9.735, 1.494, 10.691], [6.748, 0.866, 11.416], [3.342, 8.028, 7.727], [1.396, 0.926, 5.372], [5.08, 5.308, 6.668], [4.437, 2.342, 13.07], [6.98, 8.181, 12.127], [7.493, 1.018, 7.763], [3.019, 2.469, 12.296], [3.019, 7.858, 14.447], [1.676, 6.366, 6.267], [3.366, 5.666, 13.208], [9.608, 9.047, 13.263], [9.894, 2.774, 9.675], [4.261, 6.503, 5.869], [3.626, 9.306, 9.828], [0.039, 8.576, 14.526], [0.707, 5.04, 6.616], [10.355, 9.089, 10.273], [0.707, 1.94, 7.644], [0.907, 4.189, 12.053], [5.08, 1.998, 7.713], [4.156, 1.17, 14.184], [9.082, 4.669, 23.089], [7.12, 10.214, 18.914], [7.637, 7.048, 15.424], [3.831, 2.082, 24.194], [7.331, 2.083, 24.196], [5.528, 10.168, 20.953], [5.58, 6.031, 24.569], [2.197, 5.397, 17.478], [2.124, 10.013, 20.966], [9.71, 8.368, 17.129], [2.071, 4.837, 20.979], [7.252, 2.754, 16.784], [0.327, 8.806, 22.813], [9.083, 3.227, 24.618], [3.83, 8.805, 22.81], [4.952, 7.689, 19.977], [9.348, 4.875, 20.939], [3.834, 6.083, 22.61], [9.036, 0.003, 13.616], [5.301, 4.912, 20.875], [7.325, 8.804, 22.811], [9.075, 9.918, 23.096], [7.328, 6.085, 22.61], [9.076, 0.783, 24.568], [10.353, 2.505, 19.657], [0.383, 6.317, 20.499], [5.578, 9.921, 23.099], [7.335, 3.555, 22.802], [2.08, 3.224, 24.612], [0.511, 0.624, 20.467], [7.372, 2.577, 19.099], [5.514, 3.717, 19.353], [5.533, 1.459, 16.714], [0.331, 6.086, 22.609], [5.583, 4.671, 23.087], [5.579, 0.786, 24.575], [0.327, 7.328, 24.199], [7.44, 2.182, 14.816], [3.829, 7.329, 24.199], [4.127, 10.432, 18.675], [9.074, 8.473, 24.623], [7.391, 5.191, 18.695], [8.99, 4.08, 19.165], [2.061, 6.999, 19.616], [8.824, 9.034, 18.902], [0.329, 2.082, 24.193], [2.078, 6.029, 24.565], [3.833, 3.553, 22.8], [2.079, 0.782, 24.566], [0.326, 0.834, 22.609], [5.765, 4.025, 17.261], [7.082, 0.923, 20.53], [7.325, 7.329, 24.2], [9.011, 10.395, 20.866], [1.784, 3.307, 19.639], [2.078, 9.916, 23.094], [5.526, 8.899, 18.638], [3.739, 6.276, 20.484], [0.389, 5.077, 18.796], [9.681, 7.775, 20.088], [2.084, 2.05, 21.109], [3.764, 5.166, 18.696], [3.836, 0.834, 22.611], [2.078, 8.472, 24.621], [3.754, 0.906, 20.524], [9.199, 3.177, 17.315], [7.326, 0.835, 22.612], [0.331, 3.554, 22.798], [5.576, 8.476, 24.628], [2.082, 4.668, 23.087], [9.079, 6.031, 24.567], [5.581, 3.229, 24.614], [7.294, 7.8, 18.174], [4.079, 9.908, 16.042], [0.142, 1.608, 17.326], [7.734, 4.603, 15.793], [0.185, 7.664, 16.028], [2.99, 4.917, 15.736], [8.583, 5.741, 14.923], [6.526, 6.131, 17.086], [5.204, 0.411, 15.341], [4.734, 3.635, 13.991], [1.642, 7.291, 16.747], [5.266, 5.957, 15.123], [1.761, 3.36, 17.534], [3.774, 2.598, 19.077], [10.074, 5.994, 15.799], [5.718, 7.772, 13.017], [5.098, 7.66, 17.005], [5.495, 2.167, 20.729], [8.764, 0.722, 16.49], [8.894, 1.244, 14.86], [4.942, 8.008, 14.89], [3.224, 1.288, 17.395], [1.797, 1.167, 18.819], [9.187, 5.2, 13.351], [6.266, 9.754, 14.772], [10.167, 0.017, 18.589]]}, "structure_after_r2SCAN": {"cell_angstrom": [10.5, 10.5, 30.0], "elements": "O O Si O O O O O O Si Si O Si Si Si O O O Si O O O Si O O O Si Si O O Si O O O Si O Si O O Si O O O O O Si O Si O Si Si O O Si Si Si O O O O O Si O O O O Si Si O O O O Hf O O Hf Hf O O Hf O O O Hf O O O O O O O O O Hf O O O Hf Hf O O Hf O Hf O O Hf O Hf O Hf O O O Hf O Hf Hf O O O O O Hf Hf O Hf Hf Hf Hf O O O O O O Hf O O O O Hf O O O O Zr O V O V Zr V O O O O O O O O O O V Zr Zr O O O O", "tags": "01111011100000101111101111100001011011100010001001100011011011101101010121122121111122211211222211222111122221212111122222112112111111221122222211111111111111111111111111", "positions_angstrom": [[4.499, 5.243, 8.197], [1.984, 2.831, 9.939], [4.085, 4.987, 14.477], [1.534, 0.458, 16.312], [2.742, 8.089, 11.985], [5.368, 9.921, 8.027], [4.712, 4.37, 10.792], [10.097, 0.023, 9.956], [9.625, 5.866, 11.069], [0.792, 3.009, 8.847], [7.914, 2.068, 6.573], [8.447, 5.785, 8.706], [2.76, 0.124, 5.833], [0.438, 2.083, 6.062], [8.554, 6.646, 10.1], [2.792, 8.955, 5.419], [0.918, 6.506, 12.997], [9.167, 8.098, 9.728], [10.483, 5.355, 12.344], [8.26, 7.908, 13.03], [10.424, 8.9, 12.004], [0.823, 3.657, 5.678], [2.706, 8.087, 10.39], [6.057, 1.046, 9.996], [7.149, 7.049, 10.877], [8.299, 1.413, 11.353], [1.691, 2.753, 11.555], [3.788, 9.513, 8.22], [1.086, 4.467, 8.129], [6.609, 2.054, 5.568], [2.963, 7.455, 6.25], [1.214, 8.332, 9.823], [4.731, 3.863, 5.943], [5.849, 1.706, 12.36], [4.168, 5.32, 9.751], [4.02, 1.155, 5.414], [2.452, 7.045, 13.18], [9.856, 1.941, 15.145], [6.841, 9.693, 11.666], [8.201, 5.135, 7.249], [9.337, 1.757, 5.82], [6.716, 5.608, 6.68], [0.519, 1.635, 11.785], [8.079, 3.522, 7.277], [2.84, 0.066, 7.452], [6.01, 0.874, 8.442], [3.255, 6.603, 9.986], [5.057, 2.26, 6.1], [9.622, 5.495, 6.479], [9.788, 1.427, 10.72], [6.788, 0.798, 11.401], [3.342, 8.028, 7.727], [1.396, 0.926, 5.372], [5.08, 5.308, 6.668], [4.52, 2.331, 13.044], [6.893, 8.112, 12.152], [7.493, 1.018, 7.763], [3.08, 2.385, 12.291], [2.884, 7.861, 14.503], [1.676, 6.366, 6.267], [3.388, 5.718, 13.197], [9.538, 8.825, 13.349], [9.916, 2.708, 9.692], [4.261, 6.503, 5.869], [3.578, 9.338, 9.827], [-0.16, 8.25, 14.651], [0.707, 5.04, 6.616], [10.344, 8.981, 10.387], [0.707, 1.94, 7.644], [0.991, 4.15, 12.003], [5.08, 1.998, 7.713], [4.328, 1.234, 14.266], [8.74, 4.318, 23.17], [6.926, 9.975, 18.96], [7.897, 6.624, 15.483], [3.489, 1.731, 24.276], [6.989, 1.732, 24.278], [5.277, 9.787, 20.971], [5.238, 5.68, 24.651], [1.78, 4.933, 17.157], [1.814, 9.777, 21.053], [9.524, 7.86, 17.368], [1.704, 4.508, 21.06], [6.987, 2.837, 16.97], [-0.015, 8.455, 22.894], [8.741, 2.876, 24.7], [3.488, 8.454, 22.891], [4.489, 7.259, 19.808], [8.923, 4.516, 20.973], [3.492, 5.732, 22.692], [9.047, -0.157, 13.604], [4.926, 4.597, 20.931], [6.983, 8.453, 22.893], [8.733, 9.567, 23.177], [6.986, 5.734, 22.692], [8.734, 0.432, 24.65], [10.187, 2.234, 19.642], [0.025, 6.022, 20.654], [5.236, 9.57, 23.18], [6.993, 3.204, 22.884], [1.738, 2.874, 24.694], [0.248, 0.421, 20.56], [7.036, 2.511, 19.232], [5.149, 3.382, 19.483], [5.222, 1.585, 16.938], [-0.011, 5.735, 22.691], [5.241, 4.32, 23.169], [5.237, 0.435, 24.657], [-0.015, 6.977, 24.28], [7.035, 1.473, 15.298], [3.487, 6.978, 24.28], [3.878, 10.078, 18.739], [8.733, 8.122, 24.705], [7.852, 4.846, 17.868], [8.891, 3.773, 19.172], [1.676, 7.02, 20.438], [8.597, 8.729, 19.076], [-0.013, 1.731, 24.274], [1.736, 5.678, 24.647], [3.491, 3.202, 22.882], [1.737, 0.432, 24.647], [-0.015, 0.483, 22.691], [5.553, 4.224, 17.575], [6.772, 0.627, 20.62], [6.983, 6.978, 24.281], [8.706, 10.151, 20.937], [1.616, 3.104, 19.563], [1.736, 9.566, 23.175], [5.321, 8.642, 18.796], [3.288, 5.967, 20.598], [0.182, 4.811, 18.901], [9.267, 7.462, 20.34], [1.841, 1.84, 21.104], [2.954, 4.865, 18.782], [3.494, 0.483, 22.693], [1.736, 8.121, 24.703], [3.396, 0.578, 20.572], [8.839, 2.476, 17.433], [6.984, 0.484, 22.694], [-0.011, 3.204, 22.88], [5.234, 8.125, 24.709], [1.74, 4.318, 23.169], [8.737, 5.68, 24.649], [5.239, 2.878, 24.695], [7.065, 7.424, 18.46], [4.165, 10.015, 16.015], [0.021, 1.156, 17.388], [7.543, 4.068, 15.355], [0.004, 7.337, 16.175], [2.967, 4.682, 15.615], [8.709, 5.234, 15.067], [6.439, 6.05, 17.078], [5.444, 0.525, 15.394], [4.836, 3.693, 13.852], [1.489, 7.05, 16.84], [5.203, 5.977, 15.164], [1.356, 2.983, 17.392], [3.51, 2.309, 19.008], [10.24, 5.51, 16.013], [5.605, 7.795, 13.046], [5.101, 7.729, 16.964], [5.14, 1.815, 20.81], [9.032, -0.089, 16.424], [8.707, 0.78, 15.073], [4.807, 8.092, 14.941], [3.114, 0.88, 17.367], [1.639, 0.862, 18.865], [9.361, 4.944, 13.491], [6.295, 9.638, 14.87], [10.047, -0.373, 18.746]]}, "run_times": ["melt and quench of 2 cells with the learned potential PET-MAD, 64 runs (170 atoms): 2,926 to 6,431 s each on 4 vCPUs (AMD EPYC, Intel Xeon).", "r²SCAN relaxation, 128 runs (170 atoms): 110 to 1,240 s each on 16 vCPUs (AMD EPYC, Intel Xeon).", "HSE06 single point, 3 runs (170 atoms): 637 to 2,384 s each on 16 vCPUs (AMD EPYC, Intel Xeon)."]}